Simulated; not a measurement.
{"formula": "SmCu4Ag", "space_group": "F-43m", "property": "plasma frequency and Fermi velocity", "method": {"name": "r²SCAN", "program": "Our DFT code and BoltzTraP2 26.3.1", "known_error": "In our tests on 28 metals, its plasma frequencies missed the measured ones by 13% in the median and were mostly too high, most of all in the magnets Fe and FeSn, at 1.7 and 2.6 times the measured."}, "notes": ["BoltzTraP2 interpolated the bands from 511 irreducible k-points. The sums over the Fermi surface are at 300 K, without spin–orbit coupling. The plasma frequency is Drude's, unscreened. All electrons are taken to have one mean free path λ, which isn't calculated. Correlations that make electrons heavier are left out.", "The remaining notes are on the crystal's structure and ground state.", "Sm is calculated as trivalent, with its 4f electrons held in the core, so their moment and levels are left out. Its PAW file is pslibrary's, regenerated with an added f projector that was set by agreement with VASP."], "values": {"plasma_frequency_eV": 3.22, "rms_fermi_velocity_1e5_m_per_s": 3.62, "resistivity_times_mean_free_path_1e-16_ohm_m2": 20.3}, "structure": {"cell": {"a": 7.137}, "sites": [["Sm", "4a", 0, 0, 0], ["Cu", "16e", 0.6234, 0.6234, 0.6234], ["Ag", "4c", 0.25, 0.25, 0.25]], "relaxed_in": "r²SCAN", "starting_structure": "a calculated one from the Materials Project"}, "ground_state": {"method": "r²SCAN", "program": "our DFT code", "energy_above_hull_meV_per_atom": 0, "magnetic_order_without_4f_moments": "none"}, "notes_on_the_results": {"notes": ["On their own k-mesh, these sums have 0.46 states per eV and atom at the Fermi level."]}, "run_times": {"this_property": ["Our DFT code, r²SCAN single point with band energies, 6 runs (6 atoms, 8×8×8 k-mesh): from 11 s (bands at 84 k-points) to 72 s (bands at 320 k-points) on 4 vCPUs, summing to 3.0 min.", "Our DFT code, r²SCAN single point with band energies (6 atoms, 8×8×8 k-mesh, bands at 511 k-points): 13 s on 16 vCPUs (AMD EPYC).", "BoltzTraP2, band interpolation and Boltzmann transport, 4 runs (6 atoms, 3 bands): from 8 s (35 irreducible k-points) to 14 s (511 irreducible k-points) on 4 vCPUs (Intel Xeon), summing to 40 s.", "Together these used 18 vCPU-minutes."]}}